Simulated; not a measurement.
{"formula": "KTaB2O6", "space_group": "Pmn2_1", "property": "orbital make-up of the electronic states", "method": {"name": "r²SCAN, with Löwdin's projections of the states", "program": "our DFT code", "known_error": "In our tests on 61 crystals, our DFT code and VASP agreed within 0.05 eV on a centre and 1 point on a share nine times in ten, but another choice of orbitals often changes a share by 10 to 60% of itself, and typically moves a centre by 0.1 eV, or by 0.3 for an early metal's d and 0.7 for a metal's p."}, "notes": ["Our DFT code projects the states on free atoms' orbitals, made orthogonal by Löwdin's method, and our own script averages over energy, so counts and shares are approximate.", "A shell's centre is the mean energy of the middle 80% of its filled states, over all its element's atoms, and its marks are the means around their 10% and 90% points. Its count includes its share of the bonds, so a formally empty shell has one too.", "What a shell has below the lowest energy that is counted, as in the 2s bands of N, O and F, is left out, so its count can be short.", "Energies are from the valence-band top, and states are counted down to −12 eV, or −17 for K 3p. A shell may have gaps between its marks, so its centre is a mean and needn't be a level. Weight in a distant band can pull a mark far out, and the centre too.", "The shares of the highest filled and the lowest empty state are means over any states that are degenerate with them. Those within 0.3 eV can differ, since a flatter band nearby can outweigh that state.", "The rest of the states lies in shells that aren't named, such as most elements' outer s, or in no orbital, as between the atoms. Most metals' empty p shells aren't projected on, so their neighbours' counts and shares take in part of that weight.", "These states are calculated without spin–orbit coupling, which would split Ta 5d.", "The remaining notes are on the crystal's structure and ground state.", "In a wide-gap oxide of Ti, V, Nb, Ta, Mo or W, the gap in r²SCAN is typically 0 to 15% below the measured edge of absorption, by our tests."], "structure": {"cell": {"a": 7.429, "b": 3.91, "c": 9.285}, "sites": [["K", "2a", 0, 0.0279, 0], ["Ta", "2a", 0, 0.3125, 0.3923], ["B", "4b", 0.1661, 0.5156, 0.6808], ["O", "2a", 0, 0.5433, 0.7513], ["O", "2a", 0, 0.8414, 0.3929], ["O", "4b", 0.1833, 0.3617, 0.5509], ["O", "4b", 0.191, 0.3407, 0.2478]], "relaxed_in": "r²SCAN", "starting_structure": "a calculated one from the Materials Project"}, "values": {"filled_shells": {"K 3p": {"electrons_per_atom": 6.0, "centre_eV": -11.61, "lower_mark_eV": -11.7, "upper_mark_eV": -11.6}, "Ta 5d": {"electrons_per_atom": 2.4, "centre_eV": -3.66, "lower_mark_eV": -6.4, "upper_mark_eV": -1.5}, "B 2p": {"electrons_per_atom": 1.0, "centre_eV": -4.62, "lower_mark_eV": -7.0, "upper_mark_eV": -2.3}, "O 2p": {"electrons_per_atom": 4.9, "centre_eV": -2.68, "lower_mark_eV": -6.2, "upper_mark_eV": -0.5}}, "shares_within_0.3_eV_of_the_valence_band_top_percent": {"O 2p": 97, "Ta 5d": 1, "the rest": 1}, "shares_within_0.3_eV_of_the_conduction_band_bottom_percent": {"Ta 5d": 76, "B 2p": 12, "O 2p": 10, "the rest": 2}, "shares_of_the_highest_filled_state_percent": {"O 2p": 98, "Ta 5d": 1, "the rest": 1}, "shares_of_the_lowest_empty_state_percent": {"Ta 5d": 77, "B 2p": 15, "O 2p": 7, "the rest": 1}}, "ground_state": {"method": "r²SCAN", "program": "our DFT code", "energy_above_hull_meV_per_atom": 13, "magnetic_order": "none"}, "notes_on_the_results": {"notes": ["The highest energy at which K 3p holds most of the states is −11.50 eV, and the next band begins 3.55 eV above that."]}, "run_times": {"this_property": ["Our DFT code, r²SCAN single point with density of states (20 atoms, 84 k-points, 672-point k-mesh for the density of states): 46 s on 16 vCPUs (AMD EPYC)."]}}